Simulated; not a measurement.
{"formula": "Sm3TlC", "space_group": "Pm-3m", "property": "surface energy and work function", "of": {"face": "(1 1 0)", "termination": "half a plane of Sm, with SmTlC at 1.78 Å beneath it as cut"}, "method": {"name": "r²SCAN on a slab", "program": "our DFT code"}, "notes": ["The cut leaves half of one plane on each side, and a face that ends in a whole plane can have very different values.", "The cut breaks 22.3 Sm–Sm (3.56 Å), 16.7 Sm–Tl (3.56 Å) and 5.6 Sm–C (2.52 Å) bonds per nm², for the two new faces together.", "The slab is bare and stoichiometric. A learned potential (PET-OMat) chose its cut and starting positions, from which r²SCAN relaxed it.", "The values leave out spin–orbit coupling.", "The remaining notes are on the crystal's structure and ground state.", "Sm is calculated as trivalent, with its 4f electrons held in the core, so their moment and levels are left out. Its PAW file is pslibrary's, regenerated with an added f projector that was set by agreement with VASP.", "The ground state's values with spin–orbit coupling are our DFT code's without it, plus the changes that VASP finds in r²SCAN, since our DFT code can't add it with our PAW files that hold 4f electrons in the core."], "caution": "Some of these results are doubtful; see the notes after them.", "structure": {"cell": {"a": 5.039}, "sites": [["Sm", "3c", 0, 0.5, 0.5], ["Tl", "1a", 0, 0, 0], ["C", "1b", 0.5, 0.5, 0.5]], "relaxed_in": "r²SCAN", "starting_structure": "a calculated one from the Materials Project", "slab": {"atoms": 20, "thickness_A": 14.3, "surface_cell": {"a": 5.04, "b": 7.13, "gamma": 90.0}}}, "values": {"surface_energy_J_per_m2": null, "work_function_eV": null}, "ground_state": {"method": "r²SCAN", "program": "our DFT code", "energy_above_hull_meV_per_atom": 0, "magnetic_order_without_4f_moments": "none"}, "notes_on_the_results": {"notes": ["More than 3.5 Å below the face, neighbouring atoms move 0.5 Å against each other as the slab relaxes, so it may no longer be a piece of this crystal. So its figures are unreliable, and none is given as a value.", "The remaining notes are on the crystal's structure and ground state.", "The ground state's bands, in r²SCAN, touch or overlap only slightly, and that functional can close a real gap."], "on_the_method": {"known_error": "None applies, since it gives no value."}}, "run_times": {"this_property": ["The learned potential PET-OMat, first guess at the structure, which DFT may not use (5 atoms): 5 s on 4 vCPUs (AMD EPYC).", "The learned potential PET-OMat, screening and relaxations of candidate slabs, 3 runs (at most 112 atoms): from 37 s (1 face) to 2.4 min (7 faces) on 16 vCPUs, summing to 4.0 min.", "Our DFT code, r²SCAN relaxation in a fixed cell, 4 runs (cell with vacuum): from 28 s (15 atoms, 64 k-points, 4 steps) to 4.5 min (50 atoms, 18 k-points, 13 steps) on 16 vCPUs (Intel Xeon), summing to 6.8 min.", "Our DFT code, r²SCAN single point, 4 runs: from 36 s (5 atoms, 1,573 k-points) to 94 s (5 atoms, 1,672 k-points) on 4 vCPUs, summing to 4.9 min.", "Our DFT code, r²SCAN single point, 4 runs: from 37 s (10 atoms, 920 k-points) to 2.5 min (50 atoms, 40 k-points, cell with vacuum) on 16 vCPUs (Intel Xeon), summing to 5.0 min.", "Together these used 4.5 vCPU-hours.", "These runs were for 4 cuts of its faces together."]}}